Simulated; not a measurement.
{"formula": "Mn2NbSi", "space_group": "Fm-3m", "property": "magnetic ground state among collinear orders", "method": {"name": "r²SCAN", "program": "dft", "known_error": "On metals of V to Ni other than oxides and halides in our tests, it told rightly whether a magnet has a net moment or is an antiferromagnet in 82 of 96, made strong magnets' net moments 14% too large on average, and gave moments to 13 of 22 that have no magnetic order. Its competing phases and elements may have used any of our builds. Put on one zero, their energies agreed within 0.13 meV per atom in nine of ten, but about one magnetic run in fifty ended in another state."}, "notes": ["The moments are spins alone, and a site's is that within a sphere whose radius is about 0.4 of its atom's shortest bond.", "The polarisation is averaged over about 0.1 eV.", "Moments that are too large can reverse the polarisation's sign, as they do in iron.", "In our tests r²SCAN made most magnetic metals' net moments too large, a few by over half. A weak moment can be several times too large, and even a large one may not be real.", "r²SCAN's large moments on Mn made several metals' volumes over 5% too large in our tests."], "caution": "Some of these results are doubtful; see the notes after them.", "structure": {"cell": {"a": 6.078}, "sites": [["Mn", "8c", 0.25, 0.25, 0.25], ["Nb", "4a", 0, 0, 0], ["Si", "4b", 0.5, 0.5, 0.5]], "relaxed_in": "r²SCAN", "starting_structure": "a calculated one from the Open Quantum Materials Database"}, "values": {"magnetic_order": "ferrimagnetic", "kind_of_order_is_decided_in_this_method": false, "net_moment_μB_per_formula_unit": 5.2, "magnetisation_T": 1.08, "site_moments_μB": {"Mn": 3.16, "Nb": -0.81, "Si": -0.05}, "spin_polarisation_at_fermi_level_percent": 2, "list_of_orders": [{"order": "parallel spins on Mn with Nb opposed", "energy_meV_per_magnetic_atom": 0}, {"order": "spins opposed in 2/3 of the Mn–Mn pairs at 3.04 Å", "energy_meV_per_magnetic_atom": 82}, {"order": "spins opposed in 1/6 of the Mn–Mn pairs at 3.04 Å", "energy_meV_per_magnetic_atom": 84}, {"order": "spins opposed in half of the Mn–Mn pairs at 3.04 Å", "energy_meV_per_magnetic_atom": 99}]}, "ground_state": {"method": "r²SCAN", "program": "dft", "energy_above_hull_meV_per_atom": 232}, "notes_on_the_results": {"notes": ["The search of orders reached a lower form with another magnetic state, so the kind of order isn't decided.", "By their coarse meshes of k-points, the list's energies can be several meV off.", "The search of magnetic orders also led to another form, with space group Fm-3m and 12.41 Å³ per atom, which is 10 meV per atom lower, and which the energy above the hull doesn't count. That form is ferromagnetic, with moments of up to 0.67 μB within atomic spheres.", "This is the lowest state, but for one that is told of below, found from eight collinear starts. The list's distances and energies, per Mn, are from rougher runs with fewer k-points, on the structure relaxed from parallel spins. With the two compared states relaxed and with the full k-points, the best other state whose large spins aren't parallel (spins opposed in half of the pairs at 3.04 Å) lies 19.5 meV per Mn higher. The list leaves out further states, from +164 up.", "The best other state has relaxed into a structure that differs from the ground state's by a strain of up to 4.2%. A start with parallel spins that is relaxed from there falls into another state of its spins, and ends in another form, 10 meV per atom below the one whose results are given here. So the difference between the orders holds a change of structure, and isn't only a coupling of the spins."]}}